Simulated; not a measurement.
{"property": "adsorption energy", "adsorbate": "HNMe2", "adsorbate_name": "dimethylamine", "adsorbate_formula": "C2H7N", "surface": "bare Cu₂O(111)", "series": ["Adsorption of ammonia and the methylamines on bare Cu₂O(111), changing the number of methyl groups", "Adsorption of HNMe2 on bare oxides, changing the oxide"], "definition": "The energy of the slab with one adsorbate, less those of the relaxed clean slab and the free adsorbate, so that a negative one means binding. It has no zero-point, thermal or spin–orbit term.", "method": "Plane-wave PAW DFT, with a dipole correction and Gaussian smearing of 0.01 eV, extrapolated to none. r²SCAN+rVV10 relaxed the slabs at a cutoff of 570 eV with the Γ point. rev-vdW-DF2, RPBE-D3, HSE06-D3 and ωB97M-V are self-consistent single points on those structures, at 510 eV (570 for ωB97M-V). D3 is the dftd3 library's, with zero damping for RPBE and Becke–Johnson damping for HSE06. The free adsorbate is in a box, at Γ, relaxed from a conformer that the learned potential OrbMol chose. The DFT code's cutoffs are the middle of a smooth edge, and its single points have its search for lower electronic states. The slab's runs have no spin, and that with the adsorbate was tested for a magnetic state.", "slab": "The slab was cut from the bulk crystal, with 4 trilayers, of which the lowest 2 are held. Its back is bare and relaxed. Its cell has 32 O and 64 Cu, and one adsorbate on one side, which is 0.81 per nm².", "search": "The learned potential PET-MAD with D3 proposed poses from 80 starts and 48 further moves. DFT took a few steps in 10 trials, and went on to relax 4. The search was for the whole molecule, and didn't look for its reactions, whose products may lie much lower. Starts were put in contact, so a barrier may lie between the gas and a structure here.", "known_errors": "Against 25 measured energies of small molecules on bare MgO, TiO₂ and ZnO, r²SCAN+rVV10 passed our check. It missed them by 0.12 eV on average (20% of their mean), always binding too strongly, and changes between like cases by 0.08 eV (23%). The other methods' errors in the energies were 9% in rev-vdW-DF2, 17% in RPBE-D3, 24% in HSE06-D3 and 19% in ωB97M-V. In 76 adsorptions of molecules on silicon and, less often, its oxide and nitride, mostly weak ones, the mean differences from our values corrected to CCSD(T) were 8% (0.05 eV) for r²SCAN+rVV10, 10% for rev-vdW-DF2, 12% for ωB97M-V, 15% for RPBE-D3 and 17% for HSE06-D3. In 70 random cases, two searches that were at least as thorough as this one differed by over 0.05 eV in five (by up to 1.2 eV, or about 50%), and in a sixth only one of them found a minimum with the molecule whole. So a lower structure is missed in a few per cent or more. In 25 cases, 1.3 to 2 times the area moved the energy by 0.02 eV on average (1%), and 0.19 at most. In 27 cases on nine crystalline faces, a slab half as thick again moved it by 0.01 eV on average (1%) and 0.08 at most, but on rutile TiO₂(110) the thickness moved it by up to 0.3 eV (12%).", "notes": ["This is the stoichiometric face, whose singly bonded Cu have sunk sideways, 1.6 Å from their sites, and move easily. A face without them may be more stable, and wasn't tried.", "Relaxed again without the adsorbate, the slab ended 0.11 eV below its first form in r²SCAN+rVV10, and the energies count from that lower one. The search was then made again on the lowered slab, and its counts are of that second one."], "adsorption_energy_eV": {"r²SCAN+rVV10": -1.88, "rev-vdW-DF2": -1.7, "RPBE-D3": -1.88, "HSE06-D3": -1.94, "ωB97M-V": -2.02}, "agreement": "The 5 functionals agree on the sign. They span 0.32 eV, or 17% of r²SCAN+rVV10's value.", "log10_of_the_desorption_rate_per_s": {"about": "Only an estimate, which takes the binding energy for the barrier. Its prefactor of 1e16 per second is assumed, and could be off by two or three powers of ten. Each 0.1 eV of error in the energy is about another, and r²SCAN+rVV10 mostly binds too strongly, so the true rate is probably higher, and may lie outside the range. A reaction may come first.", "150 °C": {"r²SCAN+rVV10": -6, "range_over_the_functionals": [-8, -4]}, "300 °C": {"r²SCAN+rVV10": -1, "range_over_the_functionals": [-2, 1]}}, "in_r²SCAN+rVV10": {"geometry": {"about": "A bond here is a distance within 0.4 Å of the sum of two covalent radii, or 0.3 Å with H.", "binding": "Its N is bonded to 1 Cu of the surface.", "bonds_to_the_surface": {"adsorbate N (which had bonds to 2 C and 1 H) to surface Cu (which had bonds to 1 O)": {"ang": [1.93], "bond_index_ICOBI": [0.36]}}, "height_of_its_lowest_N_over_the_outermost_O_ang": 1.41, "its_most_changed_bonds_free_and_adsorbed_ang": {"C–N": [[1.452, 1.48], [1.452, 1.478]]}, "angles_free_and_adsorbed_deg": {"at its bonded N": [[109.4, 109.4, 112.1], [106.9, 108.7, 110.5]]}, "largest_move_in_the_slab_but_for_H_ang": {"Cu": 0.97}, "shortest_distance_to_its_periodic_images_ang": 8.26}, "parts_of_the_energy_eV": {"straining_the_slab": 0.44, "straining_the_adsorbate": 0.04, "joining_the_two_in_those_shapes": -2.36}, "rVV10's_term_within_the_whole_eV": -0.3, "bader_charges_e": {"net_on_the_adsorbate's_atoms": 0.14, "at_its_closest_bonds_before_and_after": {"adsorbate N (which had bonds to 2 C and 1 H)": [-1.03, -1.05], "surface Cu (which had bonds to 1 O)": [0.33, 0.53]}}, "dipole_of_the_free_adsorbate_debye": 0.97, "shift_of_the_vacuum_level_on_adsorption_eV": -0.86, "structure": {"about": "In Å, from the slab's nearest atom, with z along the outward normal.", "cell_ang": [[11.965, 0.0, 0.0], [-5.982, 10.362, 0.0], [0.0, 0.0, 30.0]], "adsorbate": ["C 1.36 0.31 2.53", "N 0.02 0.15 1.92", "C -0.74 -0.91 2.61", "H 1.85 1.18 2.10", "H 1.27 0.45 3.62", "H 1.96 -0.58 2.32", "H -0.47 1.04 2.05", "H -1.75 -0.97 2.21", "H -0.78 -0.72 3.69", "H -0.25 -1.86 2.44"], "nearest_atoms_of_the_slab": ["Cu 0.00 0.00 0.00", "O -0.40 2.98 0.59", "O 3.11 -1.54 0.37", "O -3.25 -2.19 0.54", "Cu 1.16 2.54 -0.23", "Cu -1.88 2.19 -0.06", "Cu 3.01 0.14 -0.30", "O 2.90 1.98 -0.52", "Cu -3.42 -0.53 -0.17", "Cu -1.68 -2.73 -0.15", "Cu 1.59 -2.32 -0.24", "O 0.04 -3.29 -0.51", "O -0.27 0.00 -1.83", "Cu 4.46 2.92 -0.16"]}}, "orbital_levels_from_the_vacuum_eV": {"about": "A thin slab's edges differ from a thick crystal's, and may be those of either face. An empty level within 1.2 eV of the vacuum is left out.", "r²SCAN+rVV10": {"free_adsorbate": {"highest_filled": -5.28}, "clean_slab_on_the_mesh": {"highest_filled": -5.04, "lowest_empty": -4.18}, "with_the_adsorbate_on_the_mesh": {"highest_filled": -4.18, "lowest_empty": -3.28, "shares_of_those_on_the_adsorbate": [0.0, 0.01]}}, "HSE06": {"free_adsorbate": {"highest_filled": -6.07}, "clean_slab_on_the_mesh": {"highest_filled": -5.63, "lowest_empty": -3.61}, "with_the_adsorbate_on_the_mesh": {"highest_filled": -4.82, "lowest_empty": -2.74, "shares_of_those_on_the_adsorbate": [0.0, 0.01]}}}, "runs_below": "They are those on the slab with its adsorbate, and any that ran out of memory. The references' had like inputs, and are left out with their warnings. The first steps were stopped after six on purpose, which the DFT code can call a failure.", "run_times": ["search for poses with the learned potential PET-MAD-S 1.6.0 and D3, 2 runs (106 atoms): 825 to 912 s each on 16 vCPUs (Intel Xeon).", "r²SCAN+rVV10 first steps from several poses in the DFT code, 6 runs (106 atoms): 205 to 669 s each on 8 vCPUs (AMD EPYC, Intel Xeon).", "r²SCAN+rVV10 relaxation, 8 runs (106 atoms): 39 to 656 s each on 8 vCPUs (AMD EPYC, Intel Xeon).", "run in the DFT code that needed more memory, 4 runs: 164 to 307 s each on 8 vCPUs (AMD EPYC, Intel Xeon).", "r²SCAN+rVV10 single point, 4 runs (106 atoms): 103 to 195 s each on 16 vCPUs (AMD EPYC).", "rev-vdW-DF2 and RPBE single points (106 atoms): 56 s on 8 vCPUs (AMD EPYC).", "HSE06 single point (106 atoms): 16 s on one H200.", "ωB97M-V single point (106 atoms): 27 s on one H200."]}